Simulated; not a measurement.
{"formula": "Mg5Se4S", "space_group": "Immm", "property": "point defect", "of": {"defect": "S vacancy"}, "method": {"name": "HSE06 supercell at one k-point, with the atoms held where r²SCAN left them after a search in PBEsol, and corrected for its size", "program": "VASP 6.6.1, with our DFT code for the band gap and the permittivities, and pydefect 0.10.1 for the correction", "known_error": "Seven anion vacancies' levels were 0.5 eV from measured ones on average."}, "notes": ["Charges from +2 to 0 were calculated, in a supercell of 60 atoms whose images lie 11.5 Å apart. There, at one mean-value k-point, away from Γ, VASP relaxed seven defect structures with PBEsol, and then, with r²SCAN, the best at each charge that the defect held. A relaxation stops, often at its first step in the second functional, once it is predicted to gain under 4 meV more in the first or 8 meV in the second, and that gain is counted. One that runs out of steps may have up to 50 meV left. The size correction (after Kumagai and Oba) uses a static permittivity of 16.7 to 18.6 by axis.", "The remaining notes are on the crystal's structure and ground state.", "The gap in r²SCAN is typically 20 to 30% too narrow, by our tests."], "caution": "Some of these results are doubtful; see the notes after them.", "structure": {"cell": {"a": 3.83, "b": 5.422, "c": 19.167}, "sites": [["Mg", "2a", 0, 0, 0], ["Mg", "4i", 0, 0, 0.2016], ["Mg", "4i", 0, 0, 0.4055], ["Se", "4j", 0.5, 0, 0.0991], ["Se", "4j", 0.5, 0, 0.302], ["S", "2d", 0.5, 0, 0.5]], "relaxed_in": "r²SCAN", "starting_structure": "a calculated one from the Alexandria database"}, "values": {"host_band_gap_eV": 2.69, "stable_charges": [2, 1, 0], "further_charges_may_be_stable": true, "transition_levels": [{"charges": "+2/+1", "above_valence_band_eV": 1.96, "below_conduction_band_eV": 0.73}, {"charges": "+1/0", "above_valence_band_eV": 2.13, "below_conduction_band_eV": 0.56}]}, "ground_state": {"method": "r²SCAN", "program": "our DFT code", "energy_above_hull_meV_per_atom": 17, "magnetic_order": "none"}, "notes_on_the_results": {"notes": ["VASP then ran HSE06 on three of the defect's structures and on the perfect cell, with the atoms held. Those are the states that were stable in r²SCAN or might become so, and the hybrid hasn't tested any other charge. The valence-band top is the perfect cell's highest level, moved by r²SCAN's step from its k-point to the true top, and the gap of 2.7 eV is HSE06's by our DFT code.", "As the Fermi level rises through the gap, the defect's charge goes from +2 to +1, then 0. (+2/+1) lies 1.96 eV above the valence-band top and 0.73 eV below the conduction-band bottom. (+1/0) lies 2.13 eV above the valence-band top and 0.56 eV below the conduction-band bottom. No negative state was found to be stable in the gap.", "Counting from the valence-band top, the study from r²SCAN's energies, in the same gap, has (+2/+1) at 1.98 eV; (+1/0) at 2.22 eV.", "At a charge of +2, its 6 nearest Mg (at first 2.64 to 2.71 Å away) move about 0.35 Å outwards. At a charge of +1, with one unpaired electron, its 6 nearest Mg (at first 2.64 to 2.71 Å away) move about 0.15 Å outwards. At a charge of 0, its 6 nearest Mg (at first 2.64 to 2.71 Å away) move about 0.05 Å inwards.", "No run was made at a negative charge, since the search stops where PBEsol shows no level of the defect's own for more electrons, so such a state isn't ruled out.", "The charge +1 is stable by only 0.08 eV, which is within this method's error, so it may not be stable at all. HSE06 often makes so wide a gap too narrow, by a few tenths of an eV or, in the widest, by over 2 eV, so levels may lie further from one edge or both than is given, and one just inside the true gap may be missed."]}, "run_times": {"this_property": ["Our DFT code, r²SCAN single point (10 atoms, 48 k-points): 8 s on 4 vCPUs (AMD EPYC).", "Our DFT code, HSE06 single point with band energies (10 atoms, 64 k-points, bands at 1 k-point): 61 s on 16 vCPUs (AMD EPYC).", "Our DFT code, r²SCAN single point with band energies (10 atoms, 144 k-points, bands at 4 k-points): 11 s on 4 vCPUs (AMD EPYC).", "Our DFT code, r²SCAN DFPT Γ-point phonons, permittivity and Born charges with their ground state (10 atoms, 80 k-points, further k-points of its own for the field's response): 34 s on 16 vCPUs (AMD EPYC).", "pydefect, finite-size charge corrections, 8 runs: 2 to 3 s each on 4 vCPUs (AMD EPYC), summing to 17 s.", "Its runs, timed or not, include those on the perfect crystal, and the semilocal search for the defect's structures."]}}